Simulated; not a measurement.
{"material": "amorphous SiO₂/largely crystalline HfO₂ with an oxide layer of 50% Be and 50% Ga", "family": "dipole layers between amorphous silica and largely crystalline hafnia", "design": {"dopant": "Be", "codopant": "Ga", "share": 50}, "added_cations_1e14_per_cm2": {"Be": 3.63, "Ga": 3.63}, "method": "Learned potentials made this structure. NEP89 quenched the two films, and PET-MAD relaxed them, and then, with every mass set to 25 u, melted the middle of the stack at 5000 K, held it at 3200 K for 4.5 ps, cooled it to 1400 K in 9 ps and then to 100 K, and relaxed it. r²SCAN at 500 eV (PAW, Γ point, dipole correction) then relaxed it for up to 12 steps, towards 0.12 eV/Å. Atoms tagged 0 stayed where the potentials put them, and those tagged 2 moved as one body. The undoped stacks' and crystalline oxides' values were calculated beforehand in the DFT code, with the same PAW files. A threshold shift is the vacuum step of a blank, which is the same stack with a layer of HfO₂, less this stack's.", "check_against_measurements": "This method missed its check: for six elements, differences between mean shifts were 0.32 V off, where 0.25 was allowed and predicting no change gives 0.44. That supports a large change's direction, and not its size. The other quantities are unchecked. No measured shift was compared for Be. No measured shift was compared for Ga.", "limits": "There is no silicon channel, gate metal or fixed charge, and the layer was put at the interface by hand. The potentials have no explicit long-range electrostatics. PET-MAD's energies favour large dipoles more than r²SCAN's do, so it probably exaggerates differences between layers. The slab's free faces can set its gap. The melt's height is fixed by an assumed volume for each oxide, which the added thickness mostly repeats.", "note": "This is one small glass. Its step scatters from glass to glass by 0.6 to 1.2 V, depending on the layer, so only the mean of many is a prediction. A state's shares are as the DFT code divides it among the atoms, and another division would give other shares.", "zero_of_the_shifts": "The blank only adds HfO₂ to HfO₂, which should shift nothing, yet its vacuum step lies 0.26 ± 0.05 V from that of the stack with no layer, for an unknown cause. So the zero of these shifts is unsure by about that much, and those from the blank were mostly more negative than the measured ones.", "threshold_shift_of_all_cells_V": {"mean": 0.03, "standard_error": 0.076, "cells": 126, "mean_from_the_stack_with_no_layer": 0.293}, "r2SCAN": {"vacuum_step_hafnia_less_silica_eV": -1.677, "slab_gap_eV": 4.07, "highest_filled_state_shares": {"O": 0.94, "Si": 0.03, "Hf": 0.0, "Ga": 0.01, "Be": 0.02}, "lowest_empty_state_shares": {"O": 0.4, "Si": 0.0, "Hf": 0.6, "Ga": 0.0, "Be": 0.0}, "threshold_shift_V": 0.089, "largest_force_left_eV_per_angstrom": 0.084, "dopants": {"Be": {"effective_coordination_number": 3.27, "oxygen_bond_angstrom": 1.586, "share_of_its_oxygens_on_Si": 0.57, "share_of_its_oxygens_on_Hf": 0.43}, "Ga": {"effective_coordination_number": 3.81, "oxygen_bond_angstrom": 1.837, "share_of_its_oxygens_on_Si": 0.57, "share_of_its_oxygens_on_Hf": 0.29}}, "Si_O_Si_bridges": 41, "oxygens_on_one_Si": 14, "O_O_bonds": 0}, "structure_from_the_learned_potentials": {"cell_angstrom": [10.5, 10.5, 28.0], "elements": "O Si O O Si O O O O O O O Si Si O O Si Si O O Si O O O O O O Si Si O Si Si O Si Si Si O Si O O O Si Si O O O O O Si Si O O Si Si O O O O O O Si O O O O Si O O O O Si O O O O Hf O O Hf O O O O O O O Hf O O O O O O Hf O O O O Hf O O O Hf Hf O O Hf Hf O O O O O O O O Hf O Hf O Hf Hf O Hf O Hf O Hf O Hf Hf O Hf O O Hf O Hf Hf O O Hf O Hf O O Ga O Ga O O Be O Ga O O O Be O Be Ga Be", "tags": "111010100010011100000100100111111011000101011111000100100001010010110010122222112211112221212122112212111122211111121222122221212111212122211211111111111111111111", "positions_angstrom": [[3.703, 5.706, 10.296], [10.052, 10.329, 12.852], [9.89, 3.769, 15.143], [10.174, 3.996, 5.256], [7.425, 3.313, 13.178], [6.128, 1.006, 5.734], [5.745, 0.942, 10.318], [4.032, 7.667, 8.358], [0.287, 7.834, 7.572], [8.171, 8.088, 7.922], [5.444, 10.172, 12.706], [9.475, 1.37, 5.648], [5.433, 10.312, 6.629], [3.425, 4.29, 9.592], [9.887, 8.558, 9.895], [8.824, 0.39, 11.886], [9.619, 8.668, 8.322], [2.504, 10.096, 6.89], [2.319, 4.42, 5.635], [2.261, 8.677, 6.088], [0.765, 8.012, 6.028], [7.026, 6.671, 10.05], [1.303, 0.606, 6.517], [10.314, 9.224, 5.417], [0.146, 7.205, 11.984], [5.412, 8.695, 6.311], [7.575, 3.194, 5.558], [4.492, 2.99, 11.855], [5.472, 10.031, 11.094], [4.569, 3.3, 10.276], [6.801, 7.454, 11.429], [8.902, 1.737, 11.012], [10.168, 4.424, 9.887], [4.936, 7.294, 7.054], [3.241, 4.447, 14.13], [0.643, 3.537, 10.815], [6.409, 2.52, 7.861], [6.594, 1.3, 8.922], [6.242, 6.45, 7.501], [2.074, 3.539, 10.074], [8.523, 5.543, 8.48], [0.61, 8.394, 10.972], [10.264, 0.127, 6.301], [8.057, 1.565, 9.617], [3.802, 1.792, 12.608], [7.388, 2.131, 14.301], [5.504, 6.688, 12.196], [6.684, 8.968, 10.908], [9.132, 2.937, 5.965], [0.816, 5.0, 5.889], [6.099, 10.469, 8.111], [1.977, 7.974, 10.208], [6.217, 2.586, 6.235], [9.75, 4.507, 8.354], [3.878, 7.649, 19.059], [9.269, 3.171, 7.569], [0.504, 5.069, 7.487], [4.152, 6.164, 6.177], [0.719, 6.55, 5.324], [4.158, 9.307, 10.497], [3.755, 4.588, 6.408], [3.948, 4.433, 12.561], [2.544, 9.824, 8.482], [3.454, 4.271, 7.971], [0.722, 9.767, 11.814], [7.463, 6.754, 8.493], [4.52, 4.31, 15.114], [8.42, 3.017, 11.943], [3.888, 0.28, 6.488], [4.923, 3.544, 5.909], [3.204, 8.645, 9.387], [9.679, 10.195, 7.764], [9.162, 0.695, 19.079], [2.719, 2.414, 20.724], [10.493, 2.406, 20.918], [4.123, 7.655, 21.214], [2.751, 0.657, 22.675], [8.003, 0.657, 22.675], [10.473, 0.507, 17.282], [9.534, 9.099, 13.718], [10.487, 5.902, 20.923], [7.997, 4.156, 22.689], [1.218, 1.669, 16.21], [6.126, 2.709, 17.467], [3.64, 5.969, 17.079], [0.736, 4.145, 12.305], [9.37, 4.152, 21.214], [2.747, 4.154, 22.684], [0.312, 0.651, 22.733], [3.843, 4.163, 19.041], [2.71, 5.9, 20.726], [7.825, 7.285, 12.705], [7.96, 5.9, 20.728], [7.868, 5.993, 18.538], [7.97, 2.416, 20.728], [10.494, 9.4, 20.915], [3.844, 0.653, 19.023], [1.341, 7.648, 18.952], [1.461, 2.405, 22.306], [8.0, 7.653, 22.679], [9.16, 9.382, 17.123], [5.558, 7.66, 22.744], [5.076, 7.437, 17.138], [4.971, 0.798, 17.164], [1.288, 0.727, 18.784], [8.576, 4.113, 18.905], [4.123, 4.156, 21.213], [6.712, 2.408, 22.311], [5.24, 9.405, 20.922], [8.926, 6.325, 16.899], [5.83, 7.161, 15.332], [6.15, 5.526, 17.693], [9.141, 7.646, 19.117], [1.255, 4.097, 18.691], [5.974, 2.83, 12.532], [0.308, 7.654, 22.738], [7.819, 2.252, 18.501], [5.563, 0.656, 22.736], [9.375, 7.651, 21.211], [5.556, 4.156, 22.742], [7.855, 9.446, 18.651], [4.129, 0.658, 21.21], [2.748, 7.653, 22.681], [6.707, 5.905, 22.314], [5.244, 2.409, 20.921], [5.363, 1.156, 13.916], [5.236, 5.908, 20.927], [2.675, 9.354, 18.597], [2.718, 9.404, 20.725], [2.293, 5.836, 18.588], [10.469, 7.764, 17.492], [6.589, 0.457, 18.508], [1.46, 9.401, 22.306], [0.07, 1.065, 13.734], [7.97, 9.404, 20.726], [2.319, 2.476, 18.728], [0.306, 4.152, 22.74], [9.38, 0.652, 21.208], [6.71, 9.405, 22.308], [4.22, 9.34, 17.15], [2.347, 3.139, 14.559], [1.456, 5.9, 22.31], [6.681, 7.893, 18.291], [4.763, 4.206, 17.131], [8.715, 1.661, 16.759], [10.011, 6.45, 14.243], [0.773, 5.814, 13.05], [10.476, 2.058, 10.739], [6.566, 6.413, 13.893], [3.933, 0.993, 15.291], [6.389, 0.479, 15.726], [7.651, 1.4, 15.636], [2.358, 5.78, 14.002], [0.539, 2.542, 14.603], [1.23, 9.344, 17.061], [0.966, 6.12, 16.883], [7.311, 4.77, 13.78], [4.335, 5.79, 11.65], [3.511, 2.49, 17.082], [2.759, 1.987, 15.689], [10.104, 5.404, 15.765], [9.404, 7.633, 13.295]]}, "structure_after_r2SCAN": {"cell_angstrom": [10.5, 10.5, 28.0], "elements": "O Si O O Si O O O O O O O Si Si O O Si Si O O Si O O O O O O Si Si O Si Si O Si Si Si O Si O O O Si Si O O O O O Si Si O O Si Si O O O O O O Si O O O O Si O O O O Si O O O O Hf O O Hf O O O O O O O Hf O O O O O O Hf O O O O Hf O O O Hf Hf O O Hf Hf O O O O O O O O Hf O Hf O Hf Hf O Hf O Hf O Hf O Hf Hf O Hf O O Hf O Hf Hf O O Hf O Hf O O Ga O Ga O O Be O Ga O O O Be O Be Ga Be", "tags": "111010100010011100000100100111111011000101011111000100100001010010110010122222112211112221212122112212111122211111121222122221212111212122211211111111111111111111", "positions_angstrom": [[3.613, 5.709, 10.272], [10.025, 10.228, 12.839], [9.69, 3.64, 14.931], [10.174, 3.996, 5.256], [7.393, 3.256, 13.113], [6.128, 1.006, 5.734], [5.728, 0.936, 10.308], [4.032, 7.667, 8.358], [0.287, 7.834, 7.572], [8.171, 8.088, 7.922], [5.43, 10.108, 12.655], [9.475, 1.37, 5.648], [5.433, 10.312, 6.629], [3.397, 4.287, 9.57], [9.867, 8.573, 9.896], [8.828, 0.332, 11.865], [9.619, 8.668, 8.322], [2.504, 10.096, 6.89], [2.319, 4.42, 5.635], [2.261, 8.677, 6.088], [0.765, 8.012, 6.028], [6.991, 6.625, 10.031], [1.303, 0.606, 6.517], [10.314, 9.224, 5.417], [0.102, 7.136, 11.898], [5.412, 8.695, 6.311], [7.575, 3.194, 5.558], [4.482, 2.96, 11.741], [5.454, 10.002, 11.044], [4.595, 3.326, 10.184], [6.745, 7.43, 11.384], [8.913, 1.676, 10.99], [10.176, 4.379, 9.881], [4.936, 7.294, 7.054], [3.176, 4.371, 13.999], [0.644, 3.465, 10.782], [6.409, 2.52, 7.861], [6.594, 1.3, 8.922], [6.242, 6.45, 7.501], [2.085, 3.474, 10.067], [8.523, 5.543, 8.48], [0.596, 8.356, 10.944], [10.264, 0.127, 6.301], [8.06, 1.524, 9.605], [3.765, 1.753, 12.455], [7.297, 2.04, 14.188], [5.44, 6.667, 12.138], [6.659, 8.939, 10.833], [9.132, 2.937, 5.965], [0.816, 5.0, 5.889], [6.099, 10.469, 8.111], [1.954, 7.947, 10.171], [6.217, 2.586, 6.235], [9.75, 4.507, 8.354], [3.668, 7.526, 18.842], [9.269, 3.171, 7.569], [0.504, 5.069, 7.487], [4.152, 6.164, 6.177], [0.719, 6.55, 5.324], [4.127, 9.287, 10.49], [3.755, 4.588, 6.408], [3.904, 4.384, 12.457], [2.544, 9.824, 8.482], [3.454, 4.271, 7.971], [0.725, 9.698, 11.831], [7.463, 6.754, 8.493], [4.462, 4.185, 14.961], [8.422, 2.956, 11.908], [3.888, 0.28, 6.488], [4.923, 3.544, 5.909], [3.183, 8.63, 9.37], [9.679, 10.195, 7.764], [8.99, 0.567, 18.859], [2.494, 2.295, 20.492], [10.268, 2.287, 20.687], [3.898, 7.536, 20.983], [2.526, 0.538, 22.444], [7.778, 0.539, 22.444], [10.314, 0.391, 17.057], [9.48, 8.988, 13.667], [10.262, 5.783, 20.692], [7.772, 4.038, 22.458], [1.116, 1.681, 16.162], [5.99, 2.613, 17.279], [3.451, 5.843, 16.861], [0.702, 4.053, 12.284], [9.145, 4.034, 20.983], [2.522, 4.035, 22.453], [0.087, 0.532, 22.502], [3.631, 4.051, 18.837], [2.486, 5.781, 20.495], [7.769, 7.238, 12.648], [7.735, 5.781, 20.497], [7.687, 5.893, 18.331], [7.745, 2.297, 20.497], [10.269, 9.282, 20.684], [3.648, 0.545, 18.808], [1.143, 7.551, 18.694], [1.236, 2.286, 22.075], [7.775, 7.534, 22.448], [8.977, 9.276, 16.886], [5.334, 7.541, 22.512], [4.88, 7.332, 16.968], [4.811, 0.682, 16.992], [1.097, 0.562, 18.593], [8.405, 4.013, 18.701], [3.898, 4.038, 20.982], [6.487, 2.289, 22.08], [5.015, 9.286, 20.691], [8.701, 6.215, 16.664], [5.702, 7.094, 15.2], [5.95, 5.438, 17.56], [8.965, 7.541, 18.876], [1.062, 3.972, 18.481], [5.947, 2.812, 12.433], [0.084, 7.535, 22.507], [7.659, 2.145, 18.296], [5.338, 0.538, 22.505], [9.15, 7.532, 20.98], [5.331, 4.038, 22.511], [7.681, 9.336, 18.418], [3.904, 0.54, 20.979], [2.523, 7.534, 22.45], [6.482, 5.787, 22.083], [5.019, 2.29, 20.69], [5.278, 1.123, 13.8], [5.011, 5.789, 20.696], [2.467, 9.246, 18.363], [2.492, 9.285, 20.494], [2.089, 5.716, 18.36], [10.285, 7.658, 17.229], [6.42, 0.355, 18.327], [1.235, 9.282, 22.075], [0.025, 0.913, 13.802], [7.744, 9.285, 20.495], [2.104, 2.34, 18.474], [0.081, 4.033, 22.509], [9.155, 0.534, 20.977], [6.485, 9.286, 22.077], [4.036, 9.236, 16.957], [2.256, 3.077, 14.431], [1.231, 5.782, 22.079], [6.495, 7.796, 18.097], [4.612, 4.097, 16.986], [8.585, 1.558, 16.575], [9.933, 6.361, 14.126], [0.733, 5.76, 12.962], [10.486, 1.984, 10.708], [6.497, 6.344, 13.805], [3.8, 0.908, 15.118], [6.264, 0.371, 15.58], [7.526, 1.27, 15.485], [2.323, 5.724, 13.89], [0.456, 2.502, 14.473], [1.055, 9.236, 16.799], [0.753, 5.971, 16.692], [7.263, 4.714, 13.719], [4.264, 5.774, 11.61], [3.402, 2.386, 16.91], [2.656, 1.916, 15.541], [9.881, 5.259, 15.591], [9.334, 7.54, 13.195]]}, "run_times": ["melt and quench of 2 cells with the learned potential PET-MAD, 64 runs (162 atoms): 2,162 to 5,181 s each on 4 vCPUs (AMD EPYC, Intel Xeon).", "r²SCAN relaxation, 127 runs (162 atoms): 99 to 544 s each on 16 vCPUs (AMD EPYC, Intel Xeon).", "HSE06 single point, 4 runs (162 atoms): 390 to 727 s each on 16 vCPUs (AMD EPYC, Intel Xeon)."]}